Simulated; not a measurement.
{"series": "The asymmetric 46.4° boundary (12 -11 5)/(16 -3 -5) (Σ29) in cubic conductors", "what_changes": "the conductor", "about": "These values are gathered from the members' own records, and the series may have further members that aren't given here. A pair of members is compared in the methods that have both. The methods disagree on it if two put it in opposite orders, each by more than any stated margin, and it's otherwise too close to tell if one is within that margin. Signs are counted likewise. A percentage is null where the mean size is within the margin. Agreement between methods doesn't show that they're right.", "quantities": [{"quantity": "the specific resistance at 300 K, in fΩ m²", "methods_and_checks": [{"for": ["Cu (fcc)", "Al (fcc)", "Ir (fcc)", "Mo (bcc)", "Rh (fcc)", "W (bcc)"], "about": "Plane-wave DFT, of one flat boundary in a small repeat, which r²SCAN relaxed from learned potentials' proposals. A resistance is from the Landauer transmission, and leaves out the perfect crystals' ballistic one. This method missed its lab check. As a share of what measured polycrystals show for each boundary crossed, which is itself uncertain by up to twofold, the median resistance of three to five clean general boundaries was about 110% in Al, 30% in Cu and 30% in Ni. Against less certain measurements it was about 110% in Ag, 50% in Au and 90% in Mo. In Zn the search gave too few boundaries to compare. Earlier studies by this method missed too, as real boundaries in bulk metals resisted more than the calculated ones. These energies haven't been compared with measurements."}, {"for": ["Al3Sc (L12)", "CoSi2 (fluorite)", "NiAl (CsCl type)", "RhAl (CsCl type)", "RuAl (CsCl type)"], "about": "Plane-wave DFT, of one flat boundary in a small repeat, which r²SCAN relaxed from learned potentials' proposals. A resistance is from the Landauer transmission, and leaves out the perfect crystals' ballistic one. We found no usable measurement of the resistance of a boundary or fault in such a compound. On elemental metals' clean boundaries this method missed its lab check, as in earlier studies, since real polycrystals resisted up to several times as much. These energies haven't been compared with measurements."}, {"for": ["CoAl (CsCl type)"], "about": "A resistance is from the Landauer transmission, and leaves out the perfect crystals' ballistic one. We found no usable measurement of the resistance of a boundary or fault in such a compound. On elemental metals' clean boundaries this method missed its lab check, as in earlier studies, since real polycrystals resisted up to several times as much. These energies haven't been compared with measurements."}], "members": [{"member": "Cu (fcc)", "r²SCAN": 0.18, "PBEsol": 0.18, "LAK": 0.185}, {"member": "Al (fcc)", "r²SCAN": 0.316, "PBEsol": 0.289, "LAK": 0.322}, {"member": "Al3Sc (L12)", "r²SCAN": 1.84, "PBEsol": 1.82, "LAK": 1.86}, {"member": "CoAl (CsCl type)"}, {"member": "CoSi2 (fluorite)", "note": "Fewer than two of the independent searches ended on a form that r²SCAN puts within 0.03 J/m² of this one, so a lower one may well exist. In r²SCAN and PBEsol: a crystal's potential in the slab strays from its bulk's by over 0.15 eV somewhere, so the slab may be too short.", "r²SCAN": 2.02, "PBEsol": 1.93, "LAK": 2.13}, {"member": "Ir (fcc)", "r²SCAN": 0.602, "PBEsol": 0.591, "LAK": 0.629, "PBEsol+SOC": 0.629}, {"member": "Mo (bcc)", "r²SCAN": 0.968, "PBEsol": 0.923, "LAK": 1.02}, {"member": "NiAl (CsCl type)", "note": "In r²SCAN and PBEsol: a crystal's potential in the slab strays from its bulk's by over 0.15 eV somewhere, so the slab may be too short.", "r²SCAN": 0.665, "PBEsol": 0.638, "LAK": 0.707}, {"member": "Rh (fcc)", "r²SCAN": 0.418, "PBEsol": 0.426, "LAK": 0.406}, {"member": "RhAl (CsCl type)", "note": "In r²SCAN another form, within 0.02 J/m² of this one, resists 15% less. In LAK: a crystal's potential in the slab strays from its bulk's by over 0.15 eV somewhere, so the slab may be too short.", "r²SCAN": 4.53, "PBEsol": 4.37, "LAK": 4.79}, {"member": "RuAl (CsCl type)", "r²SCAN": 1.26, "PBEsol": 1.19, "LAK": 1.33}, {"member": "W (bcc)", "r²SCAN": 1.55, "PBEsol": 1.42, "LAK": 1.73, "PBEsol+SOC": 1.71}]}, {"quantity": "the energy, in J/m²", "methods_and_checks": [{"for": ["Cu (fcc)", "Al (fcc)", "Ir (fcc)", "Mo (bcc)", "Rh (fcc)", "W (bcc)"], "about": "Plane-wave DFT, of one flat boundary in a small repeat, which r²SCAN relaxed from learned potentials' proposals. A resistance is from the Landauer transmission, and leaves out the perfect crystals' ballistic one. This method missed its lab check. As a share of what measured polycrystals show for each boundary crossed, which is itself uncertain by up to twofold, the median resistance of three to five clean general boundaries was about 110% in Al, 30% in Cu and 30% in Ni. Against less certain measurements it was about 110% in Ag, 50% in Au and 90% in Mo. In Zn the search gave too few boundaries to compare. Earlier studies by this method missed too, as real boundaries in bulk metals resisted more than the calculated ones. These energies haven't been compared with measurements."}, {"for": ["Al3Sc (L12)", "CoSi2 (fluorite)", "NiAl (CsCl type)", "RhAl (CsCl type)", "RuAl (CsCl type)"], "about": "Plane-wave DFT, of one flat boundary in a small repeat, which r²SCAN relaxed from learned potentials' proposals. A resistance is from the Landauer transmission, and leaves out the perfect crystals' ballistic one. We found no usable measurement of the resistance of a boundary or fault in such a compound. On elemental metals' clean boundaries this method missed its lab check, as in earlier studies, since real polycrystals resisted up to several times as much. These energies haven't been compared with measurements."}, {"for": ["CoAl (CsCl type)"], "about": "A resistance is from the Landauer transmission, and leaves out the perfect crystals' ballistic one. We found no usable measurement of the resistance of a boundary or fault in such a compound. On elemental metals' clean boundaries this method missed its lab check, as in earlier studies, since real polycrystals resisted up to several times as much. These energies haven't been compared with measurements."}], "members": [{"member": "Cu (fcc)", "r²SCAN": 0.9, "PBEsol": 0.94, "RPBE": 0.73}, {"member": "Al (fcc)", "r²SCAN": 0.64, "PBEsol": 0.54, "RPBE": 0.47}, {"member": "Al3Sc (L12)", "r²SCAN": 1.12, "PBEsol": 1.09, "RPBE": 0.93}, {"member": "CoAl (CsCl type)"}, {"member": "CoSi2 (fluorite)", "note": "Fewer than two of the independent searches ended on a form that r²SCAN puts within 0.03 J/m² of this one, so a lower one may well exist. In r²SCAN and PBEsol: a crystal's potential in the slab strays from its bulk's by over 0.15 eV somewhere, so the slab may be too short.", "r²SCAN": 1.39, "PBEsol": 1.27, "RPBE": 1.12}, {"member": "Ir (fcc)", "r²SCAN": 1.91, "PBEsol": 2.07, "RPBE": 1.74}, {"member": "Mo (bcc)", "r²SCAN": 2.19, "PBEsol": 2.13, "RPBE": 1.95}, {"member": "NiAl (CsCl type)", "note": "In r²SCAN and PBEsol: a crystal's potential in the slab strays from its bulk's by over 0.15 eV somewhere, so the slab may be too short.", "r²SCAN": 1.27, "PBEsol": 1.2, "RPBE": 1.05}, {"member": "Rh (fcc)", "r²SCAN": 1.57, "PBEsol": 1.73, "RPBE": 1.41}, {"member": "RhAl (CsCl type)", "note": "In r²SCAN another form, within 0.02 J/m² of this one, resists 15% less. In LAK: a crystal's potential in the slab strays from its bulk's by over 0.15 eV somewhere, so the slab may be too short.", "r²SCAN": 1.65, "PBEsol": 1.61, "RPBE": 1.4}, {"member": "RuAl (CsCl type)", "r²SCAN": 1.85, "PBEsol": 1.84, "RPBE": 1.64}, {"member": "W (bcc)", "r²SCAN": 2.8, "PBEsol": 2.68, "RPBE": 2.49}]}]}